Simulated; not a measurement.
{"formula": "CaMg2Rh", "space_group": "Cmcm", "property": "plasma frequency and Fermi velocity", "method": {"name": "r²SCAN", "program": "The DFT code and BoltzTraP2 26.3.1", "known_error": "In our tests on 28 metals, its plasma frequencies missed the measured ones by 13% in the median and were mostly too high, most of all in the magnets Fe and FeSn, at 1.7 and 2.6 times the measured."}, "notes": ["BoltzTraP2 interpolated the bands from 3770 irreducible k-points. The sums over the Fermi surface are at 300 K, without spin–orbit coupling. The plasma frequency is Drude's, unscreened. All electrons are taken to have one mean free path λ, which isn't calculated. Correlations that make electrons heavier are left out."], "caution": "The crystal's structure or ground state is in some doubt; see the notes after the results.", "structure": {"cell": {"a": 4.253, "b": 10.461, "c": 7.987}, "sites": [["Ca", "4c", 0, 0.0562, 0.25], ["Mg", "8f", 0, 0.3387, 0.0613], ["Rh", "4c", 0, 0.7673, 0.25]], "relaxed_in": "r²SCAN", "starting_structure": "a calculated one from the Alexandria database"}, "values": {"plasma_frequency_eV": 4.32, "rms_fermi_velocity_1e5_m_per_s": 6.15, "resistivity_times_mean_free_path_1e-16_ohm_m2": 17.6, "lowest_plasma_frequency_eV": 3.91, "highest_plasma_frequency_eV": 4.91, "resistivity_times_mean_free_path_along_best_axis_1e-16_ohm_m2": 15.5, "resistivity_times_mean_free_path_along_worst_axis_1e-16_ohm_m2": 19.8}, "ground_state": {"method": "r²SCAN", "program": "dft", "energy_above_hull_meV_per_atom": 15, "magnetic_order": "none"}, "notes_on_the_results": {"notes": ["The plasma frequency is 4.91 eV along c, 4.09 along a and 3.91 along b, with a root mean square of 4.32. On their own k-mesh, these sums have 0.42 states per eV and atom at the Fermi level.", "The resistivity times λ is 15.5 × 10⁻¹⁶ Ω m² along c, 18.0 along a and 19.8 along b, with a harmonic mean of 17.6.", "The remaining notes are on the crystal's structure and ground state.", "The crystal lies 15 meV per atom above another structure of this formula, one built by analogy with a form of CaRhGa₂, in space group Pnma."]}, "run_times": {"this_property": ["r²SCAN single point with band energies (8 atoms, 240 k-points, bands at 90 k-points): 19 s on 4 vCPUs (Intel Xeon).", "r²SCAN single point with band energies, 9 runs (8 atoms, 240 k-points): from 7 s (bands at 228 k-points) to 26 s (bands at 1,885 k-points) on 16 vCPUs (AMD EPYC), summing to 2.4 min.", "BoltzTraP2, band interpolation and Boltzmann transport, 4 runs (8 atoms, 6 bands): from 6 s (90 irreducible k-points) to 15 s (1,400 irreducible k-points) on 4 vCPUs (Intel Xeon), summing to 36 s.", "BoltzTraP2, band interpolation and Boltzmann transport (8 atoms, 6 bands, 3,770 irreducible k-points): 53 s on 32 vCPUs (AMD EPYC).", "Together these used 70 vCPU-minutes."]}}